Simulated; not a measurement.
{"formula": "Na2NiGaF7", "space_group": "Imma", "property": "electric field gradients and quadrupole couplings", "method": {"name": "r²SCAN+U (U = 2.4 eV on Ni)", "program": "our DFT code", "known_error": "In our tests on 74 crystals, none a known magnet or with a U, 83 quadrupole couplings lay typically 10% from the measured ones, but small ones can be far off, and in four salts with nearly degenerate d orbitals Fe's Mössbauer splittings were mostly 1.6 to 3 times too large."}, "notes": ["The gradients are for atoms at rest. Vzz is the tensor's principal value of largest size. A coupling is the size of eQVzz/h, for the isotope's tabulated quadrupole moment Q (Stone, IAEA, INDC(NDS)-0833, 2021). A site's number counts its element's sites in the structure's order.", "The gradient at Ni is less sure than the known error says. In our repeats of gradients over 0.3 × 10²¹ V/m² that passed our other checks, our DFT code's and VASP's sizes differed by over a quarter at 17 of 48 sites of Ni and 12 of 44 of Ir, against 4% of all others.", "The gradients are those of the magnetic state, whose order, uneven filling of the orbitals or slight distortion can give a site a gradient or an asymmetry that the structure's symmetry forbids. Where it makes a site's atoms differ, the largest is given. An NQR line leaves out the hyperfine field of that order, which would split it.", "The remaining notes are on the crystal's structure and ground state.", "In our tests on five chlorides and bromides, the gap in r²SCAN with a U was up to 1.5 eV too narrow. We have tested no fluoride, whose gap may be several eV too narrow.", "r²SCAN+U can choose the wrong magnetic order, or give one to a crystal that really has none."], "structure": {"cell": {"a": 7.131, "b": 10.194, "c": 7.409}, "sites": [["Na", "4a", 0, 0, 0], ["Na", "4c", 0.25, 0.25, 0.25], ["Ni", "4d", 0.25, 0.25, 0.75], ["Ga", "4b", 0, 0, 0.5], ["F", "4e", 0, 0.25, 0.8609], ["F", "8h", 0, 0.0881, 0.2721], ["F", "16j", 0.196, 0.115, 0.563]], "relaxed_in": "r²SCAN+U (U = 2.4 eV on Ni)", "starting_structure": "a calculated one from the Materials Project"}, "values": {"sites": {"Na1": {"Vzz_1e21_V_per_m2": -1.5, "asymmetry": 0.43, "isotope": "23Na", "quadrupole_coupling_size_MHz": 3.77, "highest_NQR_line_MHz": 1.94}, "Na2": {"Vzz_1e21_V_per_m2": 0.93, "asymmetry": 0.01, "isotope": "23Na", "quadrupole_coupling_size_MHz": 2.34, "highest_NQR_line_MHz": 1.17}, "Ni": {"Vzz_1e21_V_per_m2": -2.63, "asymmetry": 0.03, "isotope": "61Ni", "quadrupole_coupling_size_MHz": 10.3, "highest_NQR_line_MHz": 5.15}, "Ga": {"Vzz_1e21_V_per_m2": 2.41, "asymmetry": 0.2, "Vzz_axis": "at 60° to its shortest bond (to F)", "isotope": "69Ga", "quadrupole_coupling_size_MHz": 9.98, "highest_NQR_line_MHz": 5.02}, "F1": {"Vzz_1e21_V_per_m2": 6.99, "asymmetry": 0.55}, "F2": {"Vzz_1e21_V_per_m2": 8.47, "asymmetry": 0.04}, "F3": {"Vzz_1e21_V_per_m2": 9.44, "asymmetry": 0.45}}}, "ground_state": {"method": "r²SCAN+U", "program": "our DFT code", "energy_above_hull_meV_per_atom": 3, "magnetic_order": "antiferromagnetic"}, "notes_on_the_results": {"notes": ["By Löwdin's projections, Ga's p orbital along the axis of Vzz holds 0.36 electrons, and the two across it 0.38 each on average. These counts move charge from anions to cations, so they compare only between sites with like neighbours, and to about 0.03 electron. In our tests an imbalance of under 0.2 electron followed the gradient poorly."]}, "run_times": {"this_property": ["Our DFT code, r²SCAN+U single point with electric field gradients (22 atoms, 144 k-points, spin-polarised): 28 s on 16 vCPUs (AMD EPYC).", "Our DFT code, r²SCAN+U single point (22 atoms, 144 k-points, spin-polarised): 42 s on 16 vCPUs (AMD EPYC).", "Together these used 19 vCPU-minutes."]}}